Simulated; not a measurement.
{"conductor": "Ir (fcc)", "boundary": "Σ5 (310)[001] symmetric tilt boundary", "disorientation_deg": 36.9, "guest": "Ta", "series": ["The resistance that guests add to the Σ5 (310)[001] symmetric tilt boundary of Ir (fcc)", "The resistance that Ta adds to conductors' grain boundaries"], "method": "Landauer transmission at zero bias between two semi-infinite perfect crystals, from plane-wave PAW DFT in our DFT code, in r²SCAN, PBEsol, LAK (the meta-GGA of Lebeda, Aschebrock and Kümmel) and PBEsol+SOC (with spin–orbit coupling), all on one structure. The junction's potential comes from a slab of 82 atoms, with about 15 Å or more of each crystal, k-points that span 38 Å or more, a Gaussian smearing of 0.1 eV and no search for lower electronic states. Each crystal's potential comes from a bulk run of its own. The plane waves fade out smoothly around 570 eV in r²SCAN, 330 eV in PBEsol, 570 eV in LAK and 330 eV in PBEsol+SOC. The conductance per area, G, is averaged over the electrons' energies at 300 K, with the atoms at rest, and is summed over 751 inequivalent k-points in r²SCAN, which the program refined. With G₁ and G₂ the perfect crystals' ballistic conductances, the specific resistance is 1/G − (1/G₁ + 1/G₂)/2, a formula that takes the arriving electrons' directions to be randomised. 1 fΩ m² is 10⁻¹⁵ Ω m². Those sizes and methods are of the cell with 4.28 guests per nm². The clean boundary has the same cutoffs, in its own repeat.", "structure_found_by": "The clean boundary is flat, ordered and at 0 K. 1,660 trials on interatomic potentials, ranked by the learned potential PET-MAD, proposed its forms. r²SCAN relaxed the best in a periodic bicrystal, whose boundaries are about 14 Å apart, and this is the lowest that ended soundly, or the simplest that ties with it. It was then set between two perfect crystals at r²SCAN's lattice, which were held at the offset of that bicrystal's grains, and r²SCAN relaxed the 20 Å between them again, in a slab with about 7 Å or more of each. At 1.07 guests per nm², a learned potential proposed the guest's sites, r²SCAN relaxed 6 of them, and the lowest sound one was taken. Each denser cell starts from that site in a smaller repeat, with no new search, so it needn't be the lowest form at its coverage, and whether it would form wasn't calculated. Every cell was relaxed as a bicrystal with guests at one of its two boundaries, whose grains could part and slide, and then between perfect crystals as the clean one was. The guests are an ordered array, and not a random one. The dilute guest had no moment over 0.1 μB, so no cell has spin.", "tests": "On 15 ordered grain boundaries in 11 conductors, 25 Å of each crystal in the slab changed the resistance by at most 0.5%. Relaxing a region about 10 Å thicker around each of those boundaries changed its resistance by at most 2%. As a second code, SIESTA with TBtrans repeated 200 of our smaller ordered boundaries in PBEsol, on the same structures and by the same formula. Of those, 95 had a guest, and 183 were drawn at random. It gave no result on 2 more. Our DFT code's whole resistance differed from SIESTA's by a median 1.3%, and by at most 20%. In seven null tests, in which the guest was the host's own atom in a shaken supercell, the resistance came within 1.5% of the clean boundary's, and our margin for a real change is twice that. Without the refined run, what the guests add in the main method moved by a median 0.2% of the clean boundary's resistance, and by at most 3%, in 51 cells of 19 cases. A null test at copper's coherent twin was then 3.6% off, so without that run the margin is 7% at a boundary that reflects under a tenth.", "lab_check": "We found no usable measurement of what a known amount of an impurity adds to a boundary's resistance. On elemental metals' clean boundaries this method missed its lab check, as in earlier studies, since real polycrystals resisted up to several times as much.", "the_dilute_site": {"about": "In r²SCAN, PBEsol and RPBE, on r²SCAN's structures, scaled to each method's lattice, at a fixed length and at 0 K. A negative energy favours the boundary over the guest's lowest site in the bulk. In 20 tests, twice the area moved such an energy by about 0.04 eV on average (3 to 6% of the mean size), and by 0.2 eV at most. The lab check above isn't of these energies.", "sort": "in place of Ir", "distance_from_the_boundary's_plane_A": 3.44, "segregation_energy_eV": {"r²SCAN": -0.35, "PBEsol": -0.33, "RPBE": -0.31}}, "by_coverage": [{"guests_per_nm2": 1.07, "guests'_spacing_along_their_rows_and_between_those_A": [9.8, 9.5], "doubts": ["Some of these results are doubtful; see the notes after them."], "results": {"r²SCAN": {"specific_resistance_fOhm_m2": 0.842, "conductance_per_fOhm_m2": 0.7513, "perfect_crystal's_ballistic_conductance_per_fOhm_m2": 2.04, "percent_of_channels_reflected": 63.3, "program's_estimate_of_the_k_sum's_error_in_the_conductance_percent": 0.8}, "PBEsol": {"specific_resistance_fOhm_m2": 0.836, "conductance_per_fOhm_m2": 0.7563, "perfect_crystal's_ballistic_conductance_per_fOhm_m2": 2.06, "percent_of_channels_reflected": 63.2, "program's_estimate_of_the_k_sum's_error_in_the_conductance_percent": 0.8}, "LAK": {"specific_resistance_fOhm_m2": 0.875, "conductance_per_fOhm_m2": 0.7292, "perfect_crystal's_ballistic_conductance_per_fOhm_m2": 2.01, "percent_of_channels_reflected": 63.8, "program's_estimate_of_the_k_sum's_error_in_the_conductance_percent": 0.8}, "PBEsol+SOC": {"specific_resistance_fOhm_m2": 0.872, "conductance_per_fOhm_m2": 0.7224, "perfect_crystal's_ballistic_conductance_per_fOhm_m2": 1.95, "percent_of_channels_reflected": 63.0, "program's_estimate_of_the_k_sum's_error_in_the_conductance_percent": 0.8}}, "clean_boundary's_specific_resistance_fOhm_m2": {"r²SCAN": 0.789, "PBEsol": 0.784, "LAK": 0.82, "PBEsol+SOC": 0.826}, "added_resistance_fOhm_m2": {"r²SCAN": 0.053, "PBEsol": 0.052, "LAK": 0.055, "PBEsol+SOC": 0.046}, "added_as_percent_of_the_clean": {"r²SCAN": 7, "PBEsol": 7, "LAK": 7, "PBEsol+SOC": 6}, "agreement": "All 4 methods with a value have it raise the resistance, by 6% to 7%.", "in_r²SCAN": {"guest's_neighbours_within_1.25_times_its_shortest_bonds_A": {"Ir": [2.65, 2.65, 2.7, 2.71, 2.71, 2.71, 2.74, 2.74, 2.77, 2.78, 2.78, 2.8]}, "widening_over_the_clean_boundary_A": 0.01, "grains'_slide_from_the_start_A": 0.0, "largest_change_in_a_distance_under_3.5_A_from_the_start_A": 0.01, "guest's_Bader_charge_e": 1.79}, "notes_on_the_results": {"doubts": ["In r²SCAN and PBEsol and LAK and PBEsol+SOC this cell or the clean one lacks the second, refined self-consistent run, so their difference is less sure.", "In the transmission's longer slab r²SCAN leaves a force of 0.11 eV/Å on a relaxed atom."]}}, {"guests_per_nm2": 4.28, "guests'_spacing_along_their_rows_and_between_those_A": [3.8, 6.1], "doubts": ["Some of these results are doubtful; see the notes after them."], "results": {"r²SCAN": {"specific_resistance_fOhm_m2": 0.989, "conductance_per_fOhm_m2": 0.6763, "perfect_crystal's_ballistic_conductance_per_fOhm_m2": 2.04, "percent_of_channels_reflected": 66.9, "program's_estimate_of_the_k_sum's_error_in_the_conductance_percent": 0.8}, "PBEsol": {"specific_resistance_fOhm_m2": 0.979, "conductance_per_fOhm_m2": 0.6825, "perfect_crystal's_ballistic_conductance_per_fOhm_m2": 2.06, "percent_of_channels_reflected": 66.8, "program's_estimate_of_the_k_sum's_error_in_the_conductance_percent": 0.8}, "LAK": {"specific_resistance_fOhm_m2": 1.03, "conductance_per_fOhm_m2": 0.6567, "perfect_crystal's_ballistic_conductance_per_fOhm_m2": 2.02, "percent_of_channels_reflected": 67.4, "program's_estimate_of_the_k_sum's_error_in_the_conductance_percent": 0.8}, "PBEsol+SOC": {"specific_resistance_fOhm_m2": 1.04, "conductance_per_fOhm_m2": 0.6456, "perfect_crystal's_ballistic_conductance_per_fOhm_m2": 1.95, "percent_of_channels_reflected": 66.9, "program's_estimate_of_the_k_sum's_error_in_the_conductance_percent": 0.8}}, "clean_boundary's_specific_resistance_fOhm_m2": {"r²SCAN": 0.789, "PBEsol": 0.784, "LAK": 0.82, "PBEsol+SOC": 0.826}, "added_resistance_fOhm_m2": {"r²SCAN": 0.2, "PBEsol": 0.195, "LAK": 0.207, "PBEsol+SOC": 0.21}, "added_as_percent_of_the_clean": {"r²SCAN": 25, "PBEsol": 25, "LAK": 25, "PBEsol+SOC": 25}, "agreement": "All 4 methods with a value have it raise the resistance, by 25%.", "in_r²SCAN": {"guest's_neighbours_within_1.25_times_its_shortest_bonds_A": {"Ir": [2.64, 2.64, 2.71, 2.72, 2.72, 2.72, 2.74, 2.74, 2.75, 2.78, 2.78, 2.79]}, "widening_over_the_clean_boundary_A": 0.06, "grains'_slide_from_the_start_A": 0.01, "largest_change_in_a_distance_under_3.5_A_from_the_start_A": 0.06, "guest's_Bader_charge_e": 1.79}, "notes_on_the_results": {"doubts": ["In r²SCAN and PBEsol and LAK and PBEsol+SOC this cell or the clean one lacks the second, refined self-consistent run, so their difference is less sure.", "In the transmission's longer slab r²SCAN leaves a force of 0.11 eV/Å on a relaxed atom."]}}], "the_boundary": {"about": "In r²SCAN, for the clean boundary in the periodic bicrystal. A bond joins atoms within 3.28 Å. An atom is disturbed if its neighbours lie, as a root mean square, over a tenth of the shortest bond from their places in either grain.", "lattice_constants_A": [3.845, 3.845, 3.845], "energy_J_m2": 1.66, "excess_volume_A3_per_A2": 0.41, "repeat's_area_A2": 23.4, "the_boundary's_plane_is": "a glide plane", "disturbed_atoms_per_nm2": 34.2, "net_bonds_missing_per_nm2": 25.7, "shortest_distances_A": {"bicrystal": {"Ir–Ir": 2.5}, "bulk": {"Ir–Ir": 2.72}}}, "structure_at_4.28_guests_per_nm2": {"guest's_place_among_the_atoms_between_counted_from_0": 10, "repeat_in_the_plane_A": [[3.845, 0.0, 0.0], [0.0, 6.0794, 0.0]], "lower_crystal": {"fills_the_heights_below_A": 3.845, "vectors_A": [[-3.845, 0.0, 0.0], [0.0, -6.0794, 0.0], [1.9225, -1.8238, 0.6079]], "atoms_A": [["Ir", 0.961, 0.595, 7.188]]}, "atoms_between_A": [["Ir", 2.883, 3.634, 4.147], ["Ir", 0.961, 1.818, 4.766], ["Ir", 2.883, 6.07, 5.355], ["Ir", 0.961, 4.242, 5.974], ["Ir", 2.883, 2.401, 6.572], ["Ir", 0.961, 0.589, 7.188], ["Ir", 2.883, 4.825, 7.799], ["Ir", 0.961, 3.015, 8.417], ["Ir", 2.883, 1.232, 9.034], ["Ir", 0.961, 5.463, 9.595], ["Ta", 2.883, 3.645, 10.327], ["Ir", 0.961, 1.808, 10.892], ["Ir", 2.883, 0.008, 11.492], ["Ir", 0.961, 4.271, 12.024], ["Ir", 2.883, 2.444, 12.763], ["Ir", 0.961, 0.514, 13.231], ["Ir", 0.961, 3.538, 14.432], ["Ir", 2.883, 5.471, 14.922], ["Ir", 0.961, 1.2, 15.637], ["Ir", 2.883, 3.049, 16.146], ["Ir", 0.961, 4.844, 16.738], ["Ir", 2.883, 0.613, 17.365], ["Ir", 0.961, 2.424, 18.017], ["Ir", 2.883, 4.24, 18.591], ["Ir", 0.961, -0.01, 19.186], ["Ir", 2.883, 1.805, 19.806], ["Ir", 0.961, 3.642, 20.428], ["Ir", 2.883, 5.449, 21.014], ["Ir", 0.961, 1.204, 21.632], ["Ir", 2.883, 3.025, 22.238], ["Ir", 0.961, 4.854, 22.854], ["Ir", 2.883, 0.594, 23.449]], "upper_crystal": {"fills_the_heights_above_A": 23.759, "vectors_A": [[3.845, 0.0, 0.0], [0.0, 6.0794, 0.0], [-1.9225, 1.8238, 0.6079]], "atoms_A": [["Ir", 2.883, 5.459, 21.023]]}}, "run_times": ["r²SCAN relaxation between two leads, in our DFT code (56 atoms): 14 s on one H200.", "r²SCAN relaxation of a bicrystal and its third vector, in our DFT code, 2 runs (176 atoms): 140 to 430 s each on 32 vCPUs (AMD EPYC, AMD EPYC 9755).", "r²SCAN relaxation between two leads, in our DFT code, 2 runs (56 to 224 atoms): 116 to 2,968 s each on 32 vCPUs (AMD EPYC, Intel Xeon).", "r²SCAN transmission in our DFT code (328 atoms): 789 s on one H100.", "PBEsol transmission in our DFT code (328 atoms): 483 s on one H100.", "LAK transmission in our DFT code (328 atoms): 855 s on one H100.", "PBEsol+SOC transmission in our DFT code, 3 runs (82 to 328 atoms): 127 to 5,987 s each on one H100.", "r²SCAN transmission in our DFT code, 2 runs (82 atoms): 663 to 1,087 s each on 32 vCPUs (AMD EPYC, AMD EPYC 9755).", "PBEsol transmission in our DFT code, 2 runs (82 atoms): 243 to 574 s each on 32 vCPUs (AMD EPYC).", "LAK transmission in our DFT code, 2 runs (82 atoms): 1,005 to 2,037 s each on 32 vCPUs (AMD EPYC, Intel Xeon).", "r²SCAN relaxation of a bicrystal and its third vector, in our DFT code, 2 runs (44 atoms): 36 to 138 s each on 16 vCPUs (Intel Xeon)."]}